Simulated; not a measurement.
{"material": "amorphous Si₃N₄", "defect": "holes trapped by the film itself, singly and as a closed-shell pair", "method": "These results are calculated by density functional theory, in the hybrid HSE06 unless a key names another functional. The film is modelled by 6 periodic cells, with no surface, which were chosen from 32 for a low energy, a wide gap and few dangling bonds. First learned NEP potentials quenched them from the melt at about 20 K/ps and a chosen density, with springs against gas molecules, and the learned PET-MAD-S 1.6 annealed those. r²SCAN then aged each by keeping whichever of over 100 local disturbances lowered it, and r²SCAN+rVV10 relaxed it to zero stress. Plain r²SCAN then relaxed its atoms once more. Each site is one cell, with the deepest trap that was found in it at each charge. A pair can lie elsewhere than a single carrier, or switch several bonds, so U needn't be one trap's. Our plane-wave PAW DFT code relaxed each charge at fixed volume and spin, first in r²SCAN (500 eV) from distorted starts and from the neighbouring charges' structures, and then in HSE06 (450 eV) from the best of those, at Γ. Spin–orbit coupling and zero-point motion are left out. Charged cells have Kumagai and Oba's correction, and vertical levels that of Gake et al., both in our own code, with the film's dielectric constants from perturbation theory in r²SCAN, at Γ in one to three of its cells.", "known_error": "In our tests, mostly on vacancies, H and main-group guests in oxides and nitrides, a site's thermodynamic level in HSE06 moved by 0.05 eV in VASP at the same structures (root mean square), by 0.2 in a cell four times as large, and by 0.2 with 60% more starts, which moved a mean of six sites by 0.1. Most hardly moved, and a few by 1 eV or more. Those starts moved HSE06's vertical levels by 0.4 eV, and formation energies in both HSE06 and r²SCAN by 0.2, apart from two sites in Si₃N₄. Where we compared them, HSE06's gaps of such cells lay from about 1.5 eV under measured ones (SiO₂ and AlN) to about 1 over (Nb₂O₅), so whether a level near an edge is in a real film's gap isn't settled.", "check_against_measurements": "We found no measured level of an identified defect in an amorphous nitride. In HSE06, eleven vertical levels in amorphous oxides were 0.9 eV from measured absorption, photoemission and detrapping energies (root mean square), which misses our bar of 0.6, though an absorption also has the attraction that these leave out. The error in a change was 1.2 eV, against 2.1 for predicting none. HSE06's thermodynamic levels in two silicate glasses failed against redox potentials in melts: under 80% of pairs were in order, and changes were worse than predicting none. A melt compensates each charge and these cells don't, and the errors follow the defect's charge, by about 1 eV for each unit.", "definitions": "A level is the Fermi level at which two relaxed charges are equal in energy, whatever barrier lies between them. A vertical level keeps the atoms of its first charge, and has no attraction between electron and hole. Each method's edges are its own highest filled and lowest empty levels of the same cell with nothing added. They can be tail states, and they and the film's own traps can lie on the miscoordinated atoms that a fast quench leaves. U is the level at which a charge gains an electron less that at which it loses one. A carrier counts as spread if under about half of it lies in a sphere of 15 atoms' volume. So small a cell can't hold a shallow, hydrogen-like state. A state with no unpaired electron is spin-restricted. Each method has its own state of each charge, which is the lowest that it found, except that one with a spread carrier has to be 0.7 eV lower to count. Charges that weren't tried can be lower, as the film itself can trap further carriers. A bond is any contact within 0.45 Å of the covalent radii's sum that no third atom bridges at over 80°. An atom's spin or share is that in its Voronoi cell.", "charges_tried": ["+2", "+1", "0"], "site": "5 of 6", "the_host_cells_atoms_by_number_of_bonds_in_r2scan": {"N": {"3": 62, "4": 2}, "Si": {"4": 46, "5": 2}}, "structure_before_relaxing_made_from_the_r2scan_host": {"lattice_angstrom": [[10.525, -0.231, 0.111], [-0.231, 10.888, -0.115], [0.111, -0.115, 10.634]], "positions_angstrom": {"N1": [6.14, 2.13, 5.63], "N2": [4.15, 8.65, 9.41], "N3": [0.0, 9.87, 6.11], "N4": [9.1, 1.1, 1.69], "N5": [2.66, 4.14, 2.03], "N6": [0.7, 3.73, 5.88], "N7": [0.6, 5.98, 2.21], "N8": [2.1, 9.37, 7.78], "N9": [10.3, 8.04, 4.06], "N10": [5.44, 8.87, 4.57], "N11": [0.12, 5.37, 7.87], "N12": [2.52, 6.54, 8.42], "N13": [10.25, 6.74, 10.46], "N14": [2.95, 8.1, 3.12], "N15": [2.86, 10.4, 5.28], "N16": [4.92, 2.4, 8.09], "N17": [0.61, 7.28, 6.35], "N18": [9.26, -0.08, 9.71], "N19": [9.66, 2.34, 9.97], "N20": [4.09, 3.38, 10.2], "N21": [3.01, 10.22, 1.38], "N22": [3.93, 6.18, 0.25], "N23": [1.98, 7.76, 0.43], "N24": [7.97, 9.68, 3.12], "N25": [8.22, 8.2, 5.68], "N26": [0.35, 0.19, 3.72], "N27": [6.12, 10.61, 1.55], "N28": [1.26, 1.12, 6.49], "N29": [5.15, 4.62, 6.05], "N30": [10.47, 2.83, 3.38], "N31": [7.03, 5.16, 3.85], "N32": [1.1, 1.26, 0.99], "N33": [8.49, 5.02, 9.68], "N34": [3.44, 2.35, 5.84], "N35": [2.41, 1.85, 3.49], "N36": [1.78, 5.57, 4.56], "N37": [8.13, 8.81, 0.47], "N38": [6.83, 9.54, 8.66], "N39": [6.42, 5.4, 0.99], "N40": [5.69, 7.95, 1.97], "N41": [5.95, 7.3, 7.39], "N42": [8.55, 3.98, 1.61], "N43": [3.24, 7.78, 5.89], "N44": [8.38, 3.35, 5.62], "N45": [6.32, 7.19, 10.03], "N46": [8.67, 6.76, 2.26], "N47": [4.72, 10.14, 7.23], "N48": [7.15, 2.58, 10.06], "N49": [4.84, 0.74, 3.73], "N50": [4.03, 1.66, 1.36], "N51": [7.44, 1.88, 3.26], "N52": [3.21, 0.65, 9.47], "N53": [7.64, 5.71, 6.67], "N54": [7.04, 10.66, 5.75], "N55": [5.97, 4.81, 8.76], "N56": [2.23, 3.36, 8.13], "N57": [9.67, 5.49, 4.77], "N58": [7.55, 1.21, 7.78], "N59": [4.93, 3.42, 3.47], "N60": [4.44, 6.27, 3.86], "N61": [1.66, 4.91, 10.36], "N62": [8.75, 7.65, 8.43], "N63": [0.15, 9.09, 1.59], "N64": [9.34, 1.27, 5.51], "Si65": [6.0, 5.54, 7.22], "Si66": [1.6, 10.38, 6.49], "Si67": [8.34, 9.19, 9.41], "Si68": [9.95, 9.41, 3.14], "Si69": [3.11, 4.68, 0.42], "Si70": [2.07, 8.8, 1.75], "Si71": [3.39, 1.04, 4.69], "Si72": [2.76, 0.76, 0.57], "Si73": [5.68, 3.25, 9.38], "Si74": [6.94, 5.61, 9.91], "Si75": [6.44, 10.62, 7.35], "Si76": [1.4, 4.75, 3.05], "Si77": [4.68, 0.23, 2.08], "Si78": [8.56, 3.54, 10.53], "Si79": [7.62, 5.35, 2.2], "Si80": [7.73, 0.42, 2.46], "Si81": [8.31, 1.43, 9.26], "Si82": [0.03, 0.45, 5.46], "Si83": [3.52, 10.02, 8.53], "Si84": [10.05, 1.04, 0.24], "Si85": [0.92, 6.4, 0.55], "Si86": [4.72, 7.88, 3.34], "Si87": [3.43, 2.38, 8.95], "Si88": [5.4, 6.75, 0.8], "Si89": [5.9, 2.08, 3.99], "Si90": [7.67, 7.37, 7.05], "Si91": [4.92, 2.91, 6.47], "Si92": [7.75, 1.63, 6.09], "Si93": [7.14, 9.31, 4.81], "Si94": [3.21, 7.25, 9.87], "Si95": [9.61, 6.15, 8.97], "Si96": [9.91, 2.84, 5.18], "Si97": [3.59, 2.8, 2.58], "Si98": [9.41, 7.81, 1.01], "Si99": [4.15, 9.3, 5.74], "Si100": [8.1, 4.95, 5.23], "Si101": [0.47, 5.53, 5.91], "Si102": [5.34, 4.91, 4.3], "Si103": [8.87, 2.61, 2.54], "Si104": [2.08, 7.7, 7.17], "Si105": [0.91, 1.52, 2.78], "Si106": [9.96, 6.51, 3.39], "Si107": [2.89, 6.87, 4.43], "Si108": [6.92, 9.07, 1.65], "Si109": [1.61, 4.97, 8.63], "Si110": [10.02, 8.13, 5.72], "Si111": [5.72, 8.21, 8.82], "Si112": [1.89, 2.71, 6.55]}}, "gap_in_hse06_ev": 4.1, "gap_in_r2scan_ev": 3.12, "levels": [{"charges": "+2/+1", "above_valence_edge_in_hse06_ev": 0.86, "below_conduction_edge_in_hse06_ev": 3.25, "above_valence_edge_in_r2scan_ev": -0.03}, {"charges": "+1/0", "above_valence_edge_in_hse06_ev": 0.37, "below_conduction_edge_in_hse06_ev": 3.73, "above_valence_edge_in_r2scan_ev": -0.15}, {"charges": "+2/0", "above_valence_edge_in_hse06_ev": 0.61, "below_conduction_edge_in_hse06_ev": 3.49, "above_valence_edge_in_r2scan_ev": -0.09}], "vertical_levels": [{"from_charge": "+1", "to_charge": "0", "above_valence_edge_in_hse06_ev": 1.53, "below_conduction_edge_in_hse06_ev": 2.57}], "u_by_charge_in_hse06_ev": {"+1": -0.49}, "states_in_hse06": [{"charge": "+2", "unpaired_electrons": 0, "carriers": "bound", "lowest_of_the_charges_tried_at_fermi_levels": "below 0.61 eV", "correction_included_in_hse06_ev": 0.6, "new_bonds_between_anions": ["N54–N64 at 1.46 Å"], "trapped_pairs": [{"what": "two holes, in a new bond", "mainly_on": [{"atom": "N54", "bonds": "N at 1.46, Si at 1.69, Si at 1.76 Å"}, {"atom": "N64", "bonds": "N at 1.46, Si at 1.71, Si at 1.72 Å"}]}], "other_minima": [{"uncorrected_energy_over_this_in_hse06_ev": 0.36, "unpaired_electrons": 0}], "unpaired_electrons_tried_in_either_method": [0], "starts": {"HSE06": 2, "r²SCAN": 15}, "largest_force_ev_per_angstrom": 0.014, "relaxed_positions_of_atoms_that_moved_over_0.15_angstrom": {"N5": [2.83, 4.27, 2.03], "N6": [0.85, 3.87, 5.79], "N7": [0.73, 6.07, 2.19], "N25": [8.22, 8.03, 5.61], "N26": [0.18, 0.21, 3.77], "N28": [1.0, 1.22, 6.38], "N30": [10.27, 2.63, 3.38], "N36": [1.87, 5.78, 4.61], "N43": [3.28, 7.91, 5.98], "N44": [8.6, 3.28, 5.61], "N54": [7.28, 10.48, 5.8], "N57": [9.75, 5.29, 4.73], "N64": [8.54, 0.56, 5.56], "Si66": [1.46, 10.48, 6.45], "Si76": [1.9, 5.24, 3.01], "Si82": [-0.29, 0.45, 5.46], "Si92": [7.74, 1.93, 6.2], "Si93": [7.17, 9.16, 4.75], "Si96": [10.11, 3.45, 4.85], "Si101": [0.56, 5.62, 6.03], "Si107": [2.99, 7.04, 4.55]}}, {"charge": "+1", "unpaired_electrons": 1, "carriers": "bound", "correction_included_in_hse06_ev": 0.21, "atoms_with_most_spin": [{"atom": "N11", "spin": 0.67, "bonds": "Si at 1.78, Si at 1.78, Si at 2.23 Å"}, {"atom": "N17", "spin": 0.24, "bonds": "Si at 1.78, Si at 1.79, Si at 1.81 Å"}], "other_minima": [{"uncorrected_energy_over_this_in_hse06_ev": 0.07, "unpaired_electrons": 1}, {"uncorrected_energy_over_this_in_hse06_ev": 0.24, "unpaired_electrons": 1}], "unpaired_electrons_tried_in_either_method": [1], "starts": {"HSE06": 6, "r²SCAN": 8}, "largest_force_ev_per_angstrom": 0.011, "relaxed_positions_of_atoms_that_moved_over_0.15_angstrom": {"Si101": [0.51, 5.51, 5.72]}}, {"charge": "0", "unpaired_electrons": 0, "lowest_of_the_charges_tried_at_fermi_levels": "above 0.61 eV", "unpaired_electrons_tried_in_either_method": [0], "starts": {"HSE06": 2, "r²SCAN": 2}, "largest_force_ev_per_angstrom": 0.016}]}